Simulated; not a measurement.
{"material": "W(110) on Hf-ended HfB₂(0001) (aluminium diboride structure)", "family": "metal films on borides", "design": {"metal": "W(110)", "substrate": "HfB2(0001):Hf"}, "interface": "W(110) on Hf-ended HfB₂(0001) (aluminium diboride structure)", "metal_structure": "bcc", "model": "A clean film on a clean face, at 0 K. It is strained to a common cell with at least six of its atoms to a layer, and never to a smaller one or a multiple of that, even where the two lattices match, so it usually meets the face at many different sites. The work of adhesion is the work to part them, or twice the metal's surface energy if that is less. The contact angle follows from it by the Young–Dupré equation.", "method": "r²SCAN+rVV10 with PAW at 450 eV, in the DFT code. The learned potential PET-MAD searched for the face's reconstruction and the film's placing, and DFT relaxed the lowest that it found, with the ceramic's lower half held and the film's outer layers rigid. There is no dipole correction. Each material's crystal and surface energy, and an insulator's band edges, were calculated once beforehand, and aren't among this design's timed runs.", "check_against_measurements": {"summary": "The work of adhesion was compared with published wetting, mostly read at second hand (Samsonov 1973, Passerone 2006 and 2007, and others). Nearly all is of liquid drops, whose works were divided by 0.78, the median ratio of the liquids' measured tensions to the calculated surface energies. On 18 pairs, changes were 1.21 J/m² off, against 1.36 for predicting none. All 18 were calculated to wet fully, though 13 were measured at over 90°, perhaps on oxidised faces. Each value is then twice the metal's surface energy, whatever the substrate. With one disputed pair, Cu on TiB₂, the method is no better than predicting no change. The height is unchecked. Those pairs are all on TiB₂, ZrB₂ and HfB₂, so the other borides are unchecked, as are films of Sb, Bi and compounds.", "properties": {"work of adhesion": {"bar": "missed, with an error in a change of 1.21 J/m² where at most 0.45 was allowed, and 55% of signs right where 80% were needed", "least_change_taken_as_resolved": "1.3 J/m²"}}}, "work_of_adhesion_J_per_m2": 5.23, "work_to_part_J_per_m2": 5.23, "work_to_part_before_sides_relax_J_per_m2": 5.4, "work_to_part_by_PET_MAD_J_per_m2": 5.17, "contact_angle_degrees": 70, "metal_surface_energy_J_per_m2": 3.91, "ceramic_surface_energy_mean_of_both_faces_J_per_m2": 4.41, "first_layer_above_highest_ceramic_atom_angstrom": 2.54, "first_layer_to_nearest_ceramic_atom": {"W–Hf": {"least_angstrom": 2.71, "mean_angstrom": 2.86}, "W–B": {"least_angstrom": 4.26, "mean_angstrom": 4.34}}, "in_the_top_angstrom_of_a_cell_of_the_bare_face": "1 Hf", "area_angstrom2": 42.5, "film_principal_strains": [0.0113, -0.0091], "angle_as_laid_between_film_shortest_in_plane_bond_and_face_shortest_repeat_degrees": 19.1, "k_mesh": [5, 3, 1], "structure_relaxed_by_PET_MAD": {"cell_angstrom": [[4.699, 2.713, 0.0], [-6.265, 5.425, 0.0], [0.0, 0.0, 28.85]], "elements": ["Hf", "Hf", "Hf", "Hf", "Hf", "B", "B", "B", "B", "B", "B", "B", "B", "B", "B", "Hf", "Hf", "Hf", "Hf", "Hf", "B", "B", "B", "B", "B", "B", "B", "B", "B", "B", "Hf", "Hf", "Hf", "Hf", "Hf", "B", "B", "B", "B", "B", "B", "B", "B", "B", "B", "W", "W", "W", "W", "W", "W", "W", "W", "W", "W", "W", "W", "W", "W", "W", "W", "W", "W", "W", "W", "W", "W", "W", "W"], "positions_angstrom": [[-3.13, 5.418, 14.084], [-1.604, 2.738, 14.1], [-0.041, 5.354, 14.078], [-6.235, 5.522, 14.076], [1.621, 2.699, 14.087], [-3.143, 3.613, 12.365], [3.134, 3.63, 12.359], [-0.002, 3.61, 12.362], [-1.568, 6.342, 12.368], [-4.683, 6.336, 12.359], [-1.579, 4.52, 12.361], [0.005, 1.824, 12.361], [1.565, 4.518, 12.362], [-4.7, 4.517, 12.369], [-3.121, 7.242, 12.364], [-3.133, 5.428, 10.623], [-1.568, 2.715, 10.619], [-0.002, 5.428, 10.626], [0.002, 0.003, 10.625], [1.567, 2.717, 10.619], [-3.132, 3.617, 8.891], [3.132, 3.617, 8.891], [0.0, 3.617, 8.891], [-1.566, 6.33, 8.891], [1.566, 0.904, 8.891], [-1.566, 4.521, 8.891], [0.0, 1.808, 8.891], [1.566, 4.521, 8.891], [-4.698, 4.521, 8.891], [3.132, 1.808, 8.891], [-3.132, 5.425, 7.114], [-1.566, 2.713, 7.114], [0.0, 5.425, 7.114], [0.0, 0.0, 7.114], [1.566, 2.713, 7.114], [-3.132, 3.617, 5.5], [3.133, 3.617, 5.5], [0.001, 3.617, 5.5], [-1.566, 6.33, 5.5], [1.567, 0.905, 5.5], [-1.567, 4.521, 5.5], [-0.001, 1.808, 5.5], [1.566, 4.521, 5.5], [-4.699, 4.521, 5.5], [3.132, 1.808, 5.5], [0.43, 5.946, 16.711], [2.44, 4.031, 16.595], [-1.78, 7.531, 16.704], [2.773, 7.206, 16.622], [4.783, 5.388, 16.587], [0.542, 9.026, 16.63], [0.504, 7.425, 18.893], [2.605, 5.606, 18.878], [4.654, 3.802, 18.89], [-1.873, 6.066, 18.889], [0.234, 4.263, 18.889], [2.287, 2.458, 18.873], [0.357, 5.842, 21.115], [2.445, 4.033, 21.115], [-1.731, 7.65, 21.115], [2.706, 7.198, 21.115], [4.795, 5.39, 21.115], [0.618, 9.007, 21.115], [0.488, 7.424, 23.35], [2.576, 5.616, 23.35], [4.664, 3.807, 23.35], [-1.862, 6.068, 23.35], [0.227, 4.26, 23.35], [2.315, 2.451, 23.35]]}, "structure_relaxed_by_DFT": {"cell_angstrom": [[4.699, 2.713, 0.0], [-6.265, 5.425, 0.0], [0.0, 0.0, 28.85]], "elements": ["Hf", "Hf", "Hf", "Hf", "Hf", "B", "B", "B", "B", "B", "B", "B", "B", "B", "B", "Hf", "Hf", "Hf", "Hf", "Hf", "B", "B", "B", "B", "B", "B", "B", "B", "B", "B", "Hf", "Hf", "Hf", "Hf", "Hf", "B", "B", "B", "B", "B", "B", "B", "B", "B", "B", "W", "W", "W", "W", "W", "W", "W", "W", "W", "W", "W", "W", "W", "W", "W", "W", "W", "W", "W", "W", "W", "W", "W", "W"], "positions_angstrom": [[-3.127, 5.415, 14.077], [-1.599, 2.725, 14.093], [-0.029, 5.353, 14.065], [-6.238, 5.506, 14.065], [1.612, 2.699, 14.083], [-3.141, 3.609, 12.381], [3.136, 3.624, 12.371], [-0.001, 3.609, 12.378], [-1.564, 6.337, 12.39], [-4.682, 6.333, 12.368], [-1.577, 4.515, 12.367], [0.007, 1.815, 12.376], [1.566, 4.514, 12.372], [-4.698, 4.515, 12.387], [-3.119, 7.239, 12.378], [-3.131, 5.424, 10.642], [-1.568, 2.714, 10.637], [0.001, 5.423, 10.646], [0.002, 0.002, 10.645], [1.57, 2.711, 10.637], [-3.132, 3.617, 8.891], [3.132, 3.617, 8.891], [0.0, 3.617, 8.891], [-1.566, 6.33, 8.891], [1.566, 0.904, 8.891], [-1.566, 4.521, 8.891], [0.0, 1.808, 8.891], [1.566, 4.521, 8.891], [-4.698, 4.521, 8.891], [3.132, 1.808, 8.891], [-3.132, 5.425, 7.114], [-1.566, 2.713, 7.114], [0.0, 5.425, 7.114], [0.0, 0.0, 7.114], [1.566, 2.713, 7.114], [-3.132, 3.617, 5.5], [3.133, 3.617, 5.5], [0.001, 3.617, 5.5], [-1.566, 6.33, 5.5], [1.567, 0.905, 5.5], [-1.567, 4.521, 5.5], [-0.001, 1.808, 5.5], [1.566, 4.521, 5.5], [-4.699, 4.521, 5.5], [3.132, 1.808, 5.5], [0.425, 5.932, 16.683], [2.433, 4.03, 16.599], [-1.803, 7.547, 16.68], [2.776, 7.216, 16.612], [4.774, 5.389, 16.58], [0.524, 9.01, 16.616], [0.486, 7.422, 18.862], [2.587, 5.616, 18.846], [4.645, 3.808, 18.86], [-1.874, 6.075, 18.861], [0.228, 4.261, 18.864], [2.29, 2.453, 18.845], [0.351, 5.843, 21.09], [2.439, 4.035, 21.09], [-1.737, 7.652, 21.09], [2.7, 7.199, 21.09], [4.789, 5.391, 21.09], [0.612, 9.008, 21.09], [0.482, 7.426, 23.325], [2.57, 5.617, 23.325], [4.658, 3.809, 23.325], [-1.868, 6.069, 23.325], [0.221, 4.261, 23.325], [2.309, 2.452, 23.325]]}, "run_times": ["search of a film's placings with PET-MAD (69 atoms): 46 s on 16 vCPUs (AMD EPYC).", "r²SCAN+rVV10 relaxation of a slab, 5 runs (24 to 69 atoms): 26 to 316 s each on 16 vCPUs (AMD EPYC, Intel Xeon)."]}